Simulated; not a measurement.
{"formula": "Na3Tl(PO4)2", "space_group": "C2/m", "property": "effective masses", "method": {"name": "r²SCAN without spin–orbit coupling or phonons, as the bare bands' conductivity masses, averaged over each edge's carriers at 300 K", "program": "The DFT code and BoltzTraP2 26.3.1", "known_error": "In our tests against HSE06 with spin–orbit coupling, r²SCAN's mean masses were 8% off for the electrons of 12 semiconductors and 13% off for the holes of nine, which were mostly too light."}, "notes": ["A carrier's mass is the harmonic mean over directions.", "The distance to the next band is the least at one k-point, among the states within 0.1 eV of the edge.", "Coordinates of k are in the reciprocal axes of the conventional cell.", "The remaining notes are on the crystal's structure and ground state.", "The gap in r²SCAN is typically 20 to 30% too narrow, by our tests."], "values": {"electron_mass_mₑ": 0.81, "electron_masses_by_direction_mₑ": {"along b": 0.56, "at 8° from the normal to the bc plane": 0.93, "at 8° from c": 1.1}, "electron_density_of_states_mass_mₑ": 0.8, "effective_density_of_conduction_states_at_300_K_per_cm3": 1.8e+19, "conduction_bottom_at": "Γ", "distance_to_the_next_conduction_band_eV": 4.24, "hole_mass_mₑ": 2.3, "hole_masses_by_direction_mₑ": {"along b": 1.4, "at 10° from [10−1]": 3.3, "at 22° from [101]": 3.9}, "hole_density_of_states_mass_mₑ": 2.4, "effective_density_of_valence_states_at_300_K_per_cm3": 9.5e+19, "valence_top_at": "zone-boundary point k = (1, 0, 0)", "distance_to_the_next_valence_band_eV": 0.19}, "structure": {"cell": {"a": 8.742, "b": 5.545, "c": 7.022, "beta": 90.67}, "sites": [["Na", "2a", 0, 0, 0], ["Na", "4i", 0.3122, 0, 0.2065], ["Tl", "2c", 0, 0, 0.5], ["P", "4i", 0.3465, 0, 0.7235], ["O", "4i", 0.2414, 0, 0.8925], ["O", "4i", 0.2565, 0, 0.5334], ["O", "8j", 0.0467, 0.2736, 0.2661]], "relaxed_in": "r²SCAN", "starting_structure": "a calculated one, made by putting other elements into a structure from the Materials Project or the Crystallography Open Database and relaxing it with the learned potential PET-OMat"}, "ground_state": {"method": "r²SCAN", "program": "dft", "energy_above_hull_meV_per_atom": 0, "magnetic_order": "none"}, "run_times": {"this_property": ["r²SCAN single point with band energies, 5 runs (14 atoms, 64 k-points): from 6 s (bands at 86 k-points) to 20 s (bands at 320 k-points) on 16 vCPUs, summing to 57 s.", "BoltzTraP2, band interpolation and Boltzmann transport (14 atoms, 4 bands, 592 irreducible k-points): 8 s on 4 vCPUs (AMD EPYC).", "Together these used 16 vCPU-minutes."]}}